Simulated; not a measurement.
{"material": "amorphous Sb₅₃Se₄₇", "family": "infrared chalcogenide glasses", "design": {"base": "Sb", "second": "Se", "second_percent": 47, "third": null, "third_percent": 0, "fourth": null, "fourth_percent": 0}, "nominal_atomic_percent": {"Sb": 53.0, "Se": 47.0}, "method": "One cell of this glass, which learned potentials quenched from the melt and DFT then relaxed. One cell's values scatter about the glass's. The melts were cooled under a load, which was chosen to bring six trial glasses near their measured densities. So fast a quench leaves more disorder than a real glass has, and the composition may really crystallise or unmix. VASP then calculated the cells in r²SCAN+rVV10 at one k-point, without spin. A learned potential proposes how the ions follow a strain or a field, and directions in which it slides are pinned. That can leave one cell's modulus a fifth too high. The moduli are Voigt's averages, an upper bound. Neighbours are counted within 0.4 Å of the sum of their covalent radii but not across four-membered rings, and their means are over the atoms. The mean bond length averages each kind of bond's median. The formation energy is from the elements' crystals and molecules, with no correction. The electrons' responses are plain r²SCAN's. The spectrum is of independent electrons on a finer mesh, with the empty bands raised by HSE06's shift. Tauc's line is fitted where α is 100,000 to 400,000 per cm. The index is at 1550 nm, from that spectrum alone. The index leaves out the defects' absorption, below the Tauc gap or under 0.25 eV in r²SCAN. A nearly gapless cell's index can be a fifth from the others'.", "check_against_measurements": {"summary": "Against measurements on chalcogenide films and glasses, this method's mean error, and its root-mean-square error in a change, were: density 3% low and 4% (32 cases, and 1 with no value); Young's modulus 14% low and 20% (32 cases); index 7% high and 11% (18 cases); dielectric constant κ 4% high and 24% (8 cases, and 2 with no value); Tauc gap 22% low and 29% (27 cases). Over amorphous materials of all sorts, they were 1% high and 2% for 50 bond lengths, and 1% high and 13% for 53 coordination numbers. Between like materials the Tauc gap did no better than predicting no change. There were too few cases to judge dielectric constant κ. No formation energy or thermal conductivity was compared.", "properties": {"density": {"bar": "met", "least_change_taken_as_resolved": "10%"}, "Young's modulus": {"bar": "missed, with an error in a change of 20%, against a bar of 13% and 44% for predicting no change", "least_change_taken_as_resolved": "22%"}, "refractive index": {"bar": "missed, with an error in a change of 11%, against a bar of 3.5% and 22% for predicting no change", "least_change_taken_as_resolved": "13%"}, "mean bond length": {"bar": "missed, with an error in a change of 2.7% among films, against a bar of 2% and 22% for predicting no change", "least_change_taken_as_resolved": "4%"}, "mean coordination number": {"bar": "missed, with an error in a change of 13% (15% among films), against a bar of 10% and 69% for predicting no change", "least_change_taken_as_resolved": "17%"}}, "failed": {"Tauc gap, between like materials": "an error in a change of 29%, against a bar of 9% and 24% for predicting no change"}}, "atoms_in_the_cell": {"Sb": 54, "Se": 48}, "density_g_per_cm3": 5.449, "youngs_modulus_gpa": 20.721, "mean_coordination": 2.686, "mean_bond_length_angstrom": 2.723, "formation_energy_ev_per_atom": -0.106, "refractive_index": 4.083, "tauc_gap_ev": 0.817, "bulk_modulus_gpa": 17.167, "shear_modulus_gpa": 7.977, "hse06_gap_between_levels_at_gamma_ev": 0.964, "failures": ["It gave no response to a field. The electrons didn't reach self-consistency."], "structure_from_the_learned_potential": {"cubic_cell_side_angstrom": 14.436, "positions_angstrom": {"Sb": [[9.655, 2.681, 0.096], [7.276, 6.306, 3.663], [8.435, 12.787, 2.973], [10.03, 10.885, 9.726], [0.917, 6.487, 5.102], [12.709, 14.356, 10.147], [3.83, 3.013, 11.232], [8.721, 7.338, 8.014], [4.034, 13.836, 3.794], [6.782, 8.143, 13.996], [8.54, 9.983, 5.304], [14.018, 6.782, 1.756], [2.356, 0.57, 11.762], [14.167, 9.911, 12.329], [13.101, 5.287, 11.059], [7.388, 10.188, 1.679], [0.251, 9.177, 6.111], [10.861, 4.514, 1.944], [4.374, 8.859, 8.686], [2.804, 0.46, 0.183], [12.914, 2.237, 13.656], [5.565, 12.844, 7.21], [9.794, 4.311, 5.493], [6.87, 11.565, 10.931], [2.926, 11.354, 11.144], [9.492, 1.197, 7.635], [5.424, 13.416, 14.409], [7.135, 5.021, 11.911], [1.809, 14.081, 8.314], [14.399, 4.605, 7.076], [10.224, 7.73, 12.851], [7.251, 4.209, 0.229], [10.507, 10.463, 14.032], [5.232, 3.158, 2.063], [9.273, 0.054, 12.137], [0.805, 2.514, 4.918], [6.545, 2.174, 5.227], [2.374, 5.118, 8.529], [8.623, 6.541, 1.15], [12.942, 9.754, 3.827], [5.891, 6.281, 6.66], [2.976, 7.137, 11.607], [9.97, 4.349, 12.158], [0.57, 2.612, 1.09], [12.583, 13.876, 2.27], [12.798, 6.488, 8.481], [0.257, 11.404, 2.194], [2.713, 10.408, 5.153], [14.344, 0.076, 6.233], [3.223, 9.615, 0.197], [12.917, 2.367, 3.045], [12.926, 11.712, 7.081], [6.576, 2.427, 10.695], [4.501, 5.784, 3.02]], "Se": [[4.484, 4.368, 5.606], [10.23, 13.43, 1.186], [1.889, 9.242, 2.499], [8.086, 13.743, 9.938], [0.099, 12.523, 9.692], [8.879, 8.564, 10.737], [5.456, 6.479, 9.286], [13.91, 1.547, 8.435], [2.855, 1.889, 3.406], [4.656, 11.498, 1.62], [10.17, 2.162, 10.687], [7.799, 3.567, 7.172], [11.599, 11.624, 11.671], [13.044, 5.853, 4.007], [1.337, 5.001, 11.039], [8.028, 14.364, 5.905], [3.122, 11.604, 7.677], [6.47, 8.848, 3.859], [12.445, 7.855, 11.385], [1.527, 12.736, 4.312], [10.477, 5.304, 8.438], [4.698, 9.58, 11.941], [8.396, 3.164, 3.526], [13.078, 9.807, 0.235], [7.878, 11.821, 13.308], [1.896, 8.374, 9.586], [7.048, 1.216, 12.942], [3.844, 2.864, 14.323], [9.877, 7.813, 5.699], [11.496, 11.66, 4.871], [11.258, 2.227, 6.011], [1.216, 7.899, 13.386], [3.762, 7.893, 6.313], [4.763, 13.204, 11.107], [1.462, 5.054, 1.323], [11.872, 9.692, 8.352], [4.655, 6.967, 0.412], [11.062, 13.3, 8.132], [3.343, 2.735, 8.639], [9.865, 9.31, 2.121], [13.397, 14.169, 14.266], [6.767, 0.112, 2.018], [5.698, 11.854, 4.856], [4.168, 0.431, 6.263], [14.413, 1.887, 11.567], [7.396, 9.897, 7.627], [12.331, 5.668, 0.135], [1.811, 11.761, 13.517]]}}, "structure_relaxed_by_dft": {"cubic_cell_side_angstrom": 14.672, "positions_angstrom": {"Sb": [[9.331, 2.499, 0.232], [7.41, 6.339, 3.735], [8.617, 12.92, 2.683], [10.481, 11.374, 9.537], [0.869, 6.675, 4.952], [13.42, 0.235, 10.587], [3.907, 3.15, 11.385], [8.728, 7.442, 8.268], [4.252, 13.945, 3.873], [6.876, 8.159, 14.376], [8.563, 10.063, 5.441], [14.04, 6.95, 1.526], [2.552, 0.634, 11.967], [14.443, 10.245, 12.631], [13.172, 5.383, 10.833], [7.497, 10.209, 1.753], [0.36, 9.473, 5.894], [11.249, 3.985, 1.795], [4.303, 9.02, 8.865], [2.949, 0.414, 0.2], [12.874, 2.667, 14.404], [5.563, 12.913, 7.311], [10.056, 4.287, 5.757], [6.824, 11.54, 10.873], [2.923, 11.407, 11.277], [9.766, 1.025, 7.776], [5.482, 13.505, 0.007], [7.383, 4.8, 11.975], [2.204, 14.17, 8.513], [14.636, 4.814, 6.977], [10.317, 7.79, 12.606], [7.206, 4.389, 0.162], [10.595, 10.586, 13.964], [5.326, 3.174, 2.14], [9.235, 14.269, 12.334], [1.45, 2.545, 5.302], [6.853, 2.205, 5.487], [2.283, 5.304, 8.682], [8.776, 6.615, 1.209], [13.291, 10.302, 3.663], [5.818, 6.519, 6.77], [2.865, 7.3, 11.812], [10.118, 3.846, 12.485], [0.646, 2.826, 1.2], [12.742, 14.63, 2.91], [12.973, 6.729, 8.344], [0.098, 12.571, 2.458], [2.759, 10.403, 4.552], [0.153, 0.281, 6.653], [3.207, 9.77, 0.289], [13.781, 2.627, 3.595], [13.311, 11.985, 7.081], [6.59, 2.232, 10.859], [4.579, 5.808, 3.236]], "Se": [[4.611, 4.48, 5.739], [10.114, 13.254, 0.748], [1.636, 9.339, 2.398], [8.188, 13.628, 9.988], [0.343, 12.894, 9.976], [9.183, 8.938, 10.525], [5.442, 6.671, 9.406], [14.339, 1.829, 8.738], [3.017, 1.725, 3.314], [4.607, 11.616, 1.753], [10.274, 1.799, 10.914], [8.083, 3.619, 7.402], [11.639, 11.967, 11.815], [13.187, 6.255, 3.899], [1.12, 5.098, 11.092], [8.239, 14.616, 5.976], [3.126, 11.793, 7.656], [6.567, 8.902, 3.886], [12.709, 7.861, 11.673], [1.678, 12.918, 4.542], [10.679, 5.478, 8.628], [4.59, 9.52, 12.124], [8.502, 3.29, 3.735], [13.144, 10.333, 0.15], [7.928, 11.716, 13.173], [1.812, 8.503, 9.746], [7.046, 0.989, 13.09], [4.037, 2.77, 14.599], [10.065, 8.038, 6.1], [11.648, 11.775, 5.094], [11.492, 2.173, 6.172], [1.138, 8.12, 13.613], [3.693, 8.061, 6.464], [4.803, 13.224, 11.346], [1.387, 5.311, 1.262], [12.564, 10.049, 8.639], [4.65, 7.26, 0.597], [11.564, 13.666, 8.319], [3.382, 2.915, 8.83], [9.928, 9.358, 2.041], [13.165, 0.12, 0.323], [6.707, 0.035, 2.096], [5.879, 11.968, 4.976], [4.327, 0.352, 6.339], [0.221, 1.748, 12.246], [7.318, 9.893, 7.687], [12.213, 5.78, 0.082], [1.737, 11.936, 13.598]]}}, "run_times": ["melt and quench on a learned NEP in LAMMPS, and an anneal on PET-MAD-S 1.6, 6 runs (98 to 102 atoms): 829 to 1,030 s each on 4 vCPUs (AMD EPYC).", "r²SCAN+rVV10 relaxation in VASP, 6 runs (98 to 102 atoms): 392 to 1,081 s each on 16 vCPUs (AMD EPYC, Intel Xeon).", "r²SCAN response to a field in VASP, with no result, 3 runs: 67 to 14,324 s each on 16 vCPUs (AMD EPYC, Intel Xeon).", "r²SCAN+rVV10 elastic constants in VASP, 6 runs (98 to 102 atoms): 808 to 1,235 s each on 16 vCPUs (AMD EPYC, Intel Xeon).", "HSE06 levels in VASP, 4 runs (98 to 102 atoms): 156 to 224 s each on 16 vCPUs (AMD EPYC, Intel Xeon).", "r²SCAN optical spectrum in VASP, 4 runs (98 to 102 atoms): 381 to 644 s each on 16 vCPUs (AMD EPYC, Intel Xeon).", "r²SCAN response to a field in VASP (98 atoms): 3,258 s on 16 vCPUs (AMD EPYC).", "r²SCAN+rVV10 force constants in VASP (98 atoms): 412 s on 16 vCPUs (AMD EPYC)."]}